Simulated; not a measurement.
{"formula": "MnCr2TaO8", "space_group": "Cmmm", "property": "magnetic ordering temperature, exchange couplings and magnons", "method": {"name": "r²SCAN+U (U = 1.7 eV on Mn and 1 eV on Cr) fit to collinear orders' energies, with a classical Monte Carlo", "program": "The DFT code and UppASD 6.0.2", "known_error": "On oxides and fluorides with a U it was mostly too low, and came within a quarter of the measured ordering temperature for 7 of 9 in our first test but only 1 of 11 in a second, where it gave 0.1 to 2 times the measured one, and it was far too high for a ferromagnetic iodide."}, "notes": ["These values belong to the calculated collinear order, which may well not be the real one, and another order would have others.", "The couplings are from the energies of collinear orders, with the relaxed crystal held. 26 runs were made, in cells of up to 24 atoms. The k-meshes have 75 to 150 points. The order's distortion, which is averaged out of the structure, is left out of these runs too. It lowers the calculated order, so the model can understate that order's stability and its ordering temperature.", "The model leaves out anisotropy, which can hold a collinear order against a small gain.", "The Curie–Weiss temperature is much rougher than an ordering temperature, and can have the wrong sign where couplings compete.", "A coupling's neighbours are the number of such pairs that an atom of its first site has, on average.", "With a U the couplings and magnons may still be too strong. Classical spins order too low, which can hide that in the temperature.", "The values leave out spin–orbit coupling.", "The remaining notes are on the crystal's structure and ground state.", "In our tests on oxides, the gap in r²SCAN with a U missed measured ones by 0.5 eV on average, and was about as often too wide as too narrow.", "r²SCAN+U can choose the wrong magnetic order, or give one to a crystal that really has none."], "caution": "Some of these results are doubtful; see the notes after them.", "values": {"neel_temperature_K": null, "mean_field_temperature_K": null, "curie_weiss_temperature_K": 298, "model_keeps_the_order": false, "magnon_bandwidth_meV": null, "mean_spins_with_what_they_induce_μB": {"Mn": 3.0, "Cr": 2.5}, "chief_couplings": [{"pair": "Cr–Cr", "distance_Å": 2.87, "neighbours": 1, "spins": "parallel", "J_meV": 77.8}, {"pair": "Cr–Cr", "distance_Å": 3.05, "neighbours": 1, "spins": "parallel", "J_meV": 33.0}, {"pair": "Cr–Cr", "distance_Å": 4.53, "neighbours": 4, "spins": "half opposed", "J_meV": 4.1}, {"pair": "Cr–Cr", "distance_Å": 5.37, "neighbours": 4, "spins": "half opposed", "J_meV": 4.5}, {"pair": "Cr–Cr", "distance_Å": 5.46, "neighbours": 4, "spins": "half opposed", "J_meV": 3.1}, {"pair": "Cr–Cr", "distance_Å": 5.92, "neighbours": 2, "spins": "parallel", "J_meV": -7.9}, {"pair": "Mn–Mn", "distance_Å": 6.38, "neighbours": 2, "spins": "opposed", "J_meV": -7.0}]}, "structure": {"cell": {"a": 6.382, "b": 6.441, "c": 5.921}, "sites": [["Mn", "2a", 0, 0, 0], ["Cr", "4l", 0, 0.5, 0.2427], ["Ta", "2d", 0, 0, 0.5], ["O", "4g", 0.3017, 0, 0], ["O", "4h", 0.3087, 0, 0.5], ["O", "8n", 0, 0.1955, 0.2431]], "relaxed_in": "r²SCAN+U (U = 1.7 eV on Mn and 1 eV on Cr)", "starting_structure": "a calculated one from the Alexandria database"}, "ground_state": {"method": "r²SCAN+U", "program": "dft", "energy_above_hull_meV_per_atom": 32, "magnetic_order": "antiferromagnetic", "kind_of_order_is_decided_in_this_method": false}, "notes_on_the_results": {"notes": ["They are fitted to E = −Σ J e·e over pairs of unit vectors, so a positive J favours parallel spins. There are 16 couplings, out to 7.1 Å, which take in those of longer bonds. Of the couplings, 9 are too small to tell from none, and taken as none. The fit has no separate term for 3 bonds within that reach, the shortest at 6.44 Å, so their couplings are either missing or taken in by others. The fit misses the energies by 2.3 meV per spin, where those energies span 98 meV per spin. With only 7 of the couplings it misses by 5.9, so the others may be standing in for something else, and the results are rough. One of the orders lies 15 meV per spin below the calculated order.", "All of one atom's couplings add up to: Mn +14.0, Cr +95.1 meV. In such a sum each counts as positive where it favours this order. In the model, parallel spins lie 11 meV per spin below this order, with the structure held.", "Cooled in UppASD, the model ends in a spiral or canted state, 16 meV per spin below this order. That gain is 31.4% of the cooled state's energy. In that state the Cr–Cr pairs at 4.53 Å that are opposed in this order have a mean cosine of +1.00, and the Cr–Cr pairs at 5.37 Å that are opposed in this order have a mean cosine of +1.00.", "In a classical Monte Carlo (UppASD) the cooled state orders at 293 K, against 548 K in mean field. Since that state isn't the collinear order that was calculated, neither of its temperatures is given as a value.", "With the same couplings, quantum spins that all had one S would have mean-field and Curie–Weiss temperatures (S + 1)/S times as large as these classical ones. But the model's moments differ in size, and if the real spins do too, no such factor holds.", "The remaining notes are on the crystal's structure and ground state.", "The magnetic order is undecided, since the lowest states are too close to rank with confidence.", "The gap depends on the order: in r²SCAN+U and on the same k-points, another state, with a net moment of 2.0 μB per formula unit, has no gap.", "In its magnetic order, a distortion strains the crystal by up to 0.2% and shifts atoms by up to 0.04 Å, which is averaged out in the structure that is given."]}, "run_times": {"this_property": ["r²SCAN+U single point, 17 runs (24 atoms, spin-polarised): from 18 s to 63 s (both of those: 96 k-points) on 16 vCPUs (AMD EPYC), summing to 9.7 min.", "r²SCAN+U single point, 9 runs (spin-polarised): from 37 s (12 atoms, 150 k-points) to 2.2 min (24 atoms, 75 k-points) on 4 vCPUs (AMD EPYC), summing to 11 min.", "UppASD, classical Heisenberg Monte Carlo temperature scan with the model's ground state (6 spins and 34 couplings per cell, supercells of some thousands of spins): 26 s on 16 vCPUs (AMD EPYC).", "Together these used 3.5 vCPU-hours."]}}